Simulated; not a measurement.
{"formula": "YTaO4", "space_group": "I4_1/a", "property": "point defect", "of": {"defect": "Mg on Y's site"}, "method": {"name": "r²SCAN supercell at one k-point, searched from several starting structures in PBEsol, relaxed in VASP, given its energies by single points in our DFT code, corrected for its size, and set against HSE06's band edges", "program": "VASP 6.6.1 for the supercells' structures, with our DFT code for their energies, our DFT code for the band edges and the permittivity, and pydefect 0.10.1 for the correction", "known_error": "Twenty-four acceptors' levels were 0.26 eV from measured ones on average, and mostly too deep; formation energies were 0.5 eV off for Schottky and Frenkel pairs, nearly all in halides, and a like calculation of neutral oxygen vacancies was 0.8 eV off. All those tests but the oxygen vacancies' had VASP's energies for the supercells, and not our DFT code's. The cells weren't relaxed again in our DFT code, which would usually change the energies only slightly."}, "notes": ["Charges from +1 to −1 were calculated, in a supercell of 60 atoms whose images lie 9.9 Å apart. There, at one mean-value k-point, away from Γ, VASP relaxed ten defect structures with PBEsol, and then, with r²SCAN, the best at each charge that the defect held. A relaxation stops, often at its first step in the second functional, once it is predicted to gain under 4 meV more in the first or 8 meV in the second, and that gain is counted. One that runs out of steps may have up to 50 meV left. The size correction (after Kumagai and Oba) uses a static permittivity of 15 to 21 by axis.", "This Mg has no valence electron left to give once the defect's charge is −1, so at +1 the further holes are on the host's atoms. Only the nearest neighbours are listed, so longer bonds may be left out. In such a compound of Ta, HSE06's gap may be too wide as well as too narrow, and the levels' depths err with it. The edges' error also passes into the formation energies of charged states, and of those with a shallow or localised carrier.", "The remaining notes are on the crystal's structure and ground state.", "In a wide-gap oxide of Ti, V, Nb, Ta, Mo or W, the gap in r²SCAN is typically 0 to 15% below the measured edge of absorption, by our tests."], "caution": "The crystal's structure or ground state is in some doubt; see the notes after the results.", "values": {"host_band_gap_eV": 6.06, "stable_charges": [1, -1], "transition_levels": [{"charges": "+1/-1", "above_valence_band_eV": 0.99, "below_conduction_band_eV": 5.06}], "formation_energy_with_fermi_level_at_valence_band_top_eV": {"+1": null, "-1": 3.66}, "formation_energy_with_fermi_level_in_mid_gap_eV": 0.63, "growth_for_these_energies": {"favours_the_defect": "most", "chemical_potentials_from_elements_at_0_K_eV": {"Mg": -4.99, "Y": -8.57}, "in_equilibrium_with": ["O₂ gas at 1000 K and 1 bar", "solid Mg₄Ta₂O₉ from the Materials Project", "solid MgTa₂O₆ from the Materials Project"]}}, "structure": {"origin_choice": 2, "cell": {"a": 5.198, "c": 10.96}, "sites": [["Y", "4a", 0, 0.25, 0.125], ["Ta", "4b", 0, 0.25, 0.625], ["O", "16f", 0.1793, 0.0015, 0.7156]], "relaxed_in": "r²SCAN", "starting_structure": "a guess, made by putting other elements into another crystal's structure, and relaxing or resizing it with learned potentials"}, "ground_state": {"method": "r²SCAN", "program": "our DFT code", "energy_above_hull_meV_per_atom": 15, "magnetic_order": "none"}, "notes_on_the_results": {"notes": ["Aligned by the mean electrostatic potential, HSE06's valence-band top lies 0.71 eV below r²SCAN's, and its conduction-band bottom 0.40 eV above r²SCAN's, whose gap is 4.94 eV with the supercell's settings. These values leave out spin–orbit coupling, which narrows the ground state's gap by 0.02 eV. Unless it is said below, a deep level stays put while those edges move, so its depth changes by that edge's shift.", "The formation energies and levels are from single points in our DFT code with r²SCAN, at the same k-point, on the structures that VASP relaxed: the perfect cell's and the defect's at charges of +1 and −1, and also as the trapped hole distorts it. The elements' energies are our DFT code's too, as the chemical potentials are. The structures, the spins, the orbitals that decide which states count and the relaxation that follows a capture are VASP's. So are r²SCAN's own gap and band edges above.", "The level (+1/−1) takes more than one electron at once (negative U), and there the charge 0 lies 0.16 eV higher with its hole self-trapped (and its self-interaction taken out).", "At a charge of −1, it has 8 O at 2.25 to 2.42 Å, where Y had 8 O at 2.34 to 2.37 Å. At a charge of +1, it has 7 O at 2.10 to 2.54 Å, where Y had 8 O at 2.34 to 2.37 Å (of which 1 O is now 2.63 Å away), and lies 0.3 Å off the site, and one O atom has moved 1.1 Å off its site, and two O have formed a bond of 1.49 Å.", "The following capture's numbers are only for information, and aren't settled, since one of its two states is never stable. At a charge of 0 the defect can capture an electron from the conduction-band bottom, which frees 5.22 eV. The atoms then move, by 3.9 amu^½ Å in mass-weighted distance, and give 1.30 eV to phonons, so the emission peaks at 3.92 eV. Of that relaxation, 0.37 eV is the correction for the cell's size, mostly for the ions' polarisation beyond it. The motion and its forces are only those within the cell. By the forces that set off that motion, the phonons' mean energy is 53 meV, and so the Huang–Rhys factor is 25. That makes the band 0.62 eV wide at half its height in the cold, and 0.70 eV at 300 K. The two states' parabolas cross 2.9 eV up, which is the classical barrier to capture without light. Any error in HSE06's gap passes into these energies. This capture is at the level (0/−1), 0.83 eV above the valence-band top and 5.22 eV below the conduction-band bottom. That isn't among the levels above, since the state at a charge of 0 misses being stable by 0.16 eV where it comes nearest. In that state the hole traps itself. 67% of its orbital is on one O, with 7% on another O nearby. The first O's 2 bonds to Ta, of 1.88 to 2.66 Å, lengthen by between 0.13 and 0.26 Å, its bond to Mg, of 2.25 Å, lengthens by 0.05 Å, and its bond to Y, of 2.36 Å, lengthens by 0.13 Å. The O moves 0.22 Å relative to those neighbours.", "With the Fermi level at the valence-band top, the formation energy is 2.83 eV at a charge of 0. By these runs that charge is never stable.", "O₂ is taken as no richer than at 1000 K and 1 bar, and all else is at 0 K. With the Fermi level less than 2.39 eV below the conduction-band bottom its energy is below zero, so it would form until it had pushed the Fermi level back.", "With two or more holes, this defect may have a lower structure than the search found, since two O atoms can then bond, and not every pair was tried. So the values that this is likeliest to change aren't given, and the others are for the structures that were found.", "The remaining notes are on the crystal's structure and ground state.", "The crystal lies 15 meV per atom above another structure of this formula, a measured one (COD 1535553) in space group P2/c."]}, "run_times": {"this_property": ["Our DFT code, r²SCAN single point (12 atoms, 75 k-points): 7 s on 4 vCPUs (Intel Xeon).", "Our DFT code, HSE06 single point with band energies (12 atoms, 32 k-points, bands at 4 k-points): 28 s on 16 vCPUs (Intel Xeon).", "Our DFT code, r²SCAN single point with band energies (12 atoms, 128 k-points, bands at 4 k-points): 9 s on 4 vCPUs (Intel Xeon).", "Our DFT code, r²SCAN DFPT Γ-point phonons, permittivity and Born charges with their ground state (12 atoms, 75 k-points, further k-points of its own for the field's response): 15 s on 16 vCPUs (AMD EPYC).", "pydefect, finite-size charge corrections, 17 runs: 2 to 5 s each on 4 vCPUs, summing to 49 s.", "Our DFT code, r²SCAN single point, 4 runs (60 atoms, 1 k-point): from 18 s to 26 s (charged cell) on 4 vCPUs (Intel Xeon), summing to 91 s.", "Our DFT code, r²SCAN single point with band energies (12 atoms, 128 k-points, bands at 15 k-points): 12 s on 4 vCPUs (Intel Xeon).", "Its runs, timed or not, include those on the perfect crystal, and any on an element, but not those behind its hull of competing phases."]}}